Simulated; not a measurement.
{"formula": "SrIrSiN", "space_group": "P4/nmm", "property": "optical response and colour of a metal", "method": {"name": "r²SCAN", "program": "dft", "known_error": "In our tests on 21 metals, its reflectance near 633 nm missed the measured one by 4 percentage points in the median, but by 19 to 28 in copper, TiN and AuAl₂, and in an earlier test by 38 in VN."}, "notes": ["The spectrum is that of independent particles, without local fields or spin–orbit coupling. The free electrons' damping isn't calculated, but taken as 0.1 eV. The transitions between bands are smeared by 0.1 eV, and their lifetimes, which would smooth peaks and dips, are left out.", "A reflectance is a flat surface's at normal incidence, and the colour is that of its mirror reflection in daylight. They and ε are means over polarisations. The film is free-standing and has that mean ε, and the sunlight is AM1.5G. The sphere is far smaller than the wavelength, and a value for a range is a mean over photon energy.", "The lowest plasmon is taken as the first energy at which ε₁ rises through zero with an ε₂ under 2, or under 5 if that zero is sharp. The strongest peak of energy loss can lie far higher. Over 8 eV ε₁ often grazes zero, so the plasmon can be many eV wide, and another zero could have counted. Its energy hasn't been tested against measurement."], "values": {"unscreened_plasma_energy_of_free_electrons_eV": 2.23, "least_unscreened_plasma_energy_over_polarisations_eV": 0.91, "polarisation_of_plasmon_and_onset": "across c", "lowest_plasmon_eV": 16.18, "interband_onset_eV": null, "reflectance_percent": {"450 nm": 33, "550 nm": 34, "633 nm": 39, "650 nm": 40}, "permittivity_at_633_nm": {"ε1": 5.1, "ε2": 9.1}, "interband_ε2": {"0.5 eV": 5.0, "0.75 eV": 24, "1 eV": 15, "1.25 eV": 6.2, "1.5 eV": 7.1, "2 eV": 8.7, "3 eV": 7.0, "5 eV": 5.0}, "colour_CIELAB": {"L*": 65, "a*": 5, "b*": 3, "C*": 6}, "sunlight_absorbed_by_an_opaque_piece_percent": 61, "daylight_through_a_10_nm_film_percent": 45, "width_of_hyperbolic_range_eV": 0.0, "absorption_of_a_small_sphere_in_water_um2_per_um3": {"400 to 700 nm": 18, "700 to 1350 nm": 7.3}, "mean_interband_ε2_from_800_to_2500_nm": 12}, "structure": {"origin_choice": 2, "cell": {"a": 3.999, "c": 8.479}, "sites": [["Sr", "2c", 0.25, 0.25, 0.3511], ["Ir", "2a", 0.75, 0.25, 0], ["Si", "2c", 0.25, 0.25, 0.8494], ["N", "2c", 0.25, 0.25, 0.6509]], "relaxed_in": "r²SCAN", "starting_structure": "a guess, made by putting other elements into another crystal's structure, and relaxing or resizing it with learned potentials"}, "ground_state": {"method": "r²SCAN", "program": "dft", "energy_above_hull_meV_per_atom": 0, "magnetic_order": "none"}, "notes_on_the_results": {"notes": ["The free electrons' plasma energy is 2.23 eV (2.7 across c and 0.9 along c). The plasmon is given for light polarised across c, where the crystal conducts best. That polarisation's ε₁ first rises through zero at 0.50 eV, but with an ε₂ of 13 that is too damped to count as a plasmon. The lowest zero that is sharp, or has little loss, is the plasmon at 16.18 eV.", "Up to 8 eV, the mean ε₂ of the transitions between bands has local peaks of 27 at 0.8 eV and 10 at 1.8 eV. For light polarised across c, the ε₂ of the transitions between bands is already over 1 at 0.3 eV, the lowest energy that is looked at, so no onset is given. A clear window, in which it stays under 1 just above the plasmon, is looked for only where the plasmon lies under 5 eV.", "At 633 nm, depending on the polarisation, it reflects 40% across c and 38% along c, a contrast of 2 points.", "Between 0.5 and 5 eV, a small sphere of it in water absorbs with its most prominent peak at 1.32 eV, where its cross-section for each volume is 11 μm² per μm³ and ε is −0.77 + 7.7i for the polarisation that absorbs most. By 5 eV that cross-section has risen further, to 47. The sphere's plasmon needs ε₁ near −3.5 and a small ε₂.", "From 0.86 eV to 1.34 eV, ε₁ is negative for one polarisation and positive for another, and that is the widest of several such stretches. But to count as hyperbolic it has to be larger in size than ε₂ in both, and no such range is 0.05 eV wide. Within that stretch it comes nearest at 1.08 eV, where ε is −8.8 + 16i across c and 12 + 1.3i along c."]}, "run_times": {"this_property": ["r²SCAN single point with independent-particle optics (8 atoms, 432 k-points, 61 empty bands): 14 min on 4 vCPUs (AMD EPYC)."]}}